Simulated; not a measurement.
{"formula": "C9H11ClFNPd", "space_group": "P-1", "property": "effective masses", "method": {"name": "r²SCAN+rVV10 without spin–orbit coupling or phonons, as the bare bands' conductivity masses, averaged over each edge's carriers at 300 K", "program": "The DFT code and BoltzTraP2 26.3.1"}, "notes": ["A carrier's mass is the harmonic mean over directions.", "The distance to the next band is the least at one k-point, among the states within 0.1 eV of the edge.", "A density-of-states mass gives the effective density of states at 300 K, and can lie under the conductivity mass where a band isn't parabolic.", "Coordinates of k are in the reciprocal axes of the conventional cell.", "The remaining notes are on the crystal's structure and ground state.", "In a crystal of molecules, the gap in r²SCAN+rVV10 was typically 35 to 45% narrower than by G₀W₀ in our tests."], "caution": "Some of these results are doubtful; see the notes after them.", "values": {"electron_mass_mₑ": 14, "electron_masses_by_direction_mₑ": {"at 19° from the normal to the ac plane": 7.3, "along c": 20, "at 15° from the normal to the bc plane": 38}, "electron_density_of_states_mass_mₑ": 14, "effective_density_of_conduction_states_at_300_K_per_cm3": 1.3e+21, "conduction_bottom_at": "near k = (0.22, 0.13, 0.05)", "distance_to_the_next_conduction_band_eV": 0.0, "hole_mass_mₑ": 7.4, "hole_masses_by_direction_mₑ": {"at 8° from [1−11]": 4.9, "at 15° from [10−1]": 6.0, "at 8° from [110]": 29}, "hole_density_of_states_mass_mₑ": 6.4, "effective_density_of_valence_states_at_300_K_per_cm3": 4e+20, "valence_top_at": "zone-boundary point k = (0.5, 0.5, 0)", "distance_to_the_next_valence_band_eV": 0.01}, "structure": {"cell": {"a": 6.991, "b": 7.883, "c": 9.474, "alpha": 70.8, "beta": 72, "gamma": 80.54}, "sites": [["N", "2i", 0.2297, 0.3038, 0.3305], ["H", "2i", -0.0079, 0.3066, 0.5315], ["H", "2i", 0.043, 0.532, 0.6423], ["H", "2i", 0.0729, 0.7636, 0.6074], ["H", "2i", 0.1528, 0.2836, 0.1362], ["H", "2i", 0.1593, 0.5646, 0.8906], ["H", "2i", 0.2148, 0.0269, 0.3678], ["H", "2i", 0.2486, 0.0674, 0.9348], ["H", "2i", 0.2707, 0.0812, 0.5182], ["H", "2i", 0.3598, 0.9051, 0.1735], ["H", "2i", 0.4127, 0.2881, 0.1134], ["H", "2i", 0.4585, 0.0935, 0.3397], ["Pd", "2i", 0.384, 0.487, 0.3622], ["C", "2i", 0.0126, 0.3306, 0.4078], ["C", "2i", 0.1975, 0.8231, 0.9047], ["C", "2i", 0.1991, 0.637, 0.9559], ["C", "2i", 0.2519, 0.9218, 0.9809], ["C", "2i", 0.2559, 0.547, 0.0917], ["C", "2i", 0.2633, 0.3474, 0.1593], ["C", "2i", 0.2983, 0.1144, 0.3932], ["C", "2i", 0.3127, 0.8291, 0.1149], ["C", "2i", 0.3158, 0.6418, 0.1716], ["Cl", "2i", 0.4444, 0.2979, 0.6125], ["F", "2i", 0.1391, 0.9125, 0.7738]], "relaxed_in": "r²SCAN+rVV10", "starting_structure": "a measured one from the Crystallography Open Database"}, "ground_state": {"method": "r²SCAN+rVV10", "program": "dft", "energy_above_hull_meV_per_atom": 219, "magnetic_order": "none"}, "notes_on_the_results": {"notes": ["HSE06 puts the conduction bottom at zone-boundary point k = (0, 0, 0.5), so the electrons' masses may differ from these."], "on_the_method": {"known_error": "We have no test on crystals of molecules or on bands as narrow as its electrons' and holes', whose masses depend strongly on the functional, and whose real carriers often hop as small polarons."}}, "run_times": {"this_property": ["r²SCAN+rVV10 single point with band energies, 6 runs (48 atoms, 24 k-points): from 5 s (bands at 1 k-point) to 30 s (bands at 115 k-points) on 16 vCPUs, summing to 2.2 min.", "BoltzTraP2, band interpolation and Boltzmann transport (48 atoms, 6 bands, 428 irreducible k-points): 7 s on 4 vCPUs (Intel Xeon).", "Together these used 36 vCPU-minutes."]}}